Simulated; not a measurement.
{"formula": "CuAlTe0.75Se1.25", "space_group": "I-42d", "property": "random alloy", "of": {"alloy": "CuAl(Te1-xSex)2", "x": 0.625}, "method": {"name": "r²SCAN+rVV10 on a special quasirandom cell of 96 atoms, at 0 K and without the entropy of mixing; the gap is HSE06's without spin–orbit coupling, self-consistent on one k-point, plus what a dense mesh adds in the end members, and with degenerate band edges averaged", "program": "The DFT code, and icet 4.0 for the arrangement", "known_error": "In our tests on 14 alloys of tetrahedral semiconductors, the gap (with spin–orbit coupling, where that was calculated) was on average 0.2 eV narrower than the measured one (mostly at low temperature); outside the nitrides the bowing was on average 0.1 eV off, and usually too small; and six alloys' interaction parameters lay on average 0.03 eV from those fitted to phase diagrams, usually above."}, "notes": ["A point with no name holds a band edge of an end member, and in the alloy may lie on a valley's slope.", "The distances are means over each shared site's 4 nearest atoms.", "The formation energy is relative to fcc Cu, fcc Al, trigonal Te and trigonal Se.", "Coordinates of k are in the reciprocal axes of the conventional cell."], "structure": {"cell": {"a": 5.739, "c": 11.364}, "sites": [["Cu", "4a", 0, 0, 0], ["Al", "4b", 0, 0, 0.5], [{"Te": 0.375, "Se": 0.625}, "8d", 0.2477, 0.25, 0.125]], "relaxed_in": "r²SCAN+rVV10", "starting_structure": "one between the relaxed CuAlTe2 and CuAlSe2, both begun in the structure of CuAlTe2, which is a calculated one from the Materials Project"}, "values": {"band_gap_eV": 2.03, "band_gap_with_spin_orbit_eV": 1.96, "gap_type": "direct", "valence_top_at": "Γ", "conduction_bottom_at": "Γ", "gaps_to_the_conduction_edge_at_other_points_eV": {"near k = (0.06, 0, 1)": 2.5}, "bowing_at_this_x_eV": 1.18, "end_members_gaps_in_this_structure_eV": {"CuAlTe2": 2.27, "CuAlSe2": 2.33}, "mixing_energy_meV_per_atom": 20.9, "interaction_parameter_eV_per_shared_site": 0.178, "formation_energy_eV_per_atom": -0.589, "density_g_per_cm3": 5.06, "volume_Å3_per_atom": 23.39, "volume_above_vegards_law_percent": 0.1, "mean_nearest_neighbour_distances_Å": {"Cu–Te": 2.55, "Cu–Se": 2.43, "Al–Te": 2.6, "Al–Se": 2.42}}, "ground_state": {"method": "r²SCAN+rVV10", "program": "dft", "energy_above_hull_meV_per_atom": 21}, "notes_on_the_results": {"notes": ["The gap with spin–orbit coupling is HSE06's, less the 0.07 eV that the coupling takes from r²SCAN+rVV10's gap in this cell.", "The structure is the supercell's average, in CuAlTe2's symmetry, and the atoms lie up to 0.27 Å from its sites. A learned potential took the relaxation's first steps, and DFT finished it."]}, "run_times": {"this_property": ["r²SCAN+rVV10 single point, 7 runs (8 atoms): from 4 s (32 k-points) to 15 s (245 k-points) on 4 vCPUs (AMD EPYC), summing to 71 s.", "r²SCAN+rVV10 relaxation, 2 runs (8 atoms, 75 k-points, 5 steps): 21 s each on 4 vCPUs (AMD EPYC).", "r²SCAN+rVV10 relaxation (96 atoms, 2×2×2 k-mesh, 4 steps): 2.9 min on 16 vCPUs (AMD EPYC).", "r²SCAN+rVV10 single point with band energies, 6 runs (8 atoms): from 8 s (75 k-points, bands at 30 k-points) to 17 s (75 k-points, bands at 38 k-points) on 4 vCPUs (AMD EPYC), summing to 61 s.", "r²SCAN+rVV10 single point with band energies (96 atoms, 1 k-point, bands at 5 k-points): 75 s on 16 vCPUs (AMD EPYC).", "r²SCAN+rVV10+SOC single point with band energies, 3 runs (8 atoms): from 21 s (12 k-points, bands at 3 k-points) to 31 s (32 k-points, bands at 9 k-points) on 4 vCPUs (AMD EPYC), summing to 74 s.", "r²SCAN+rVV10+SOC single point with band energies, 2 runs: 13 s (8 atoms, 32 k-points, with a search for the band edges over many further k-points) and 2.7 min (96 atoms, 1 k-point, bands at 1 k-point) on 16 vCPUs (AMD EPYC).", "The learned potential PET-MAD, first guess at the structure, which DFT may not use (8 atoms): 10 s on 4 vCPUs (Intel Xeon).", "The learned potential PET-MAD, relaxations of the shaken end members, with the choice of their supercell (96 atoms): 40 s on 4 vCPUs (Intel Xeon).", "HSE06 single point with band energies, 4 runs (8 atoms, bands at 3 k-points): from 25 s (12 k-points) to 43 s (75 k-points) on 16 vCPUs (AMD EPYC), summing to 2.4 min.", "icet and the learned potential PET-MAD, search for a special quasirandom structure, and its relaxation to start DFT from (96 atoms): 31 s on 4 vCPUs (Intel Xeon).", "HSE06 single point with unfolded bands (96 atoms, 1 k-point, bands at 2 k-points): 24 min on 32 vCPUs (AMD EPYC).", "Together these used 15 vCPU-hours.", "Of these, the runs added for a random alloy's supercell (methods run: r²SCAN+rVV10, a learned potential, HSE06, r²SCAN+rVV10+SOC) used 15 vCPU-hours.", "A calculation may also rest on runs that weren't added for it.", "Its runs, timed or not, include those on its pure end members."]}}